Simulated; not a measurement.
{"formula": "Ga2SbSe4", "space_group": "P4/nnc", "property": "point defect", "of": {"defect": "I on Se's site"}, "method": {"name": "HSE06 supercell at one k-point, with the atoms held where r²SCAN+rVV10 left them after a search in PBEsol, and corrected for its size", "program": "VASP 6.6.1, with our DFT code for the band gap and the permittivities, and pydefect 0.10.1 for the correction"}, "notes": ["Charges from +1 to −3 were calculated, in a supercell of 56 atoms whose images lie 10.8 Å apart. There, at one mean-value k-point, away from Γ, VASP relaxed 20 defect structures with PBEsol, and then, with r²SCAN+rVV10, the best at each charge that the defect held. A relaxation stops, often at its first step in the second functional, once it is predicted to gain under 4 meV more in the first or 8 meV in the second, and that gain is counted. One that runs out of steps may have up to 50 meV left. The size correction (after Kumagai and Oba) uses a static permittivity of 11 to 27 by axis.", "Only the nearest neighbours are listed, so longer bonds may be left out.", "The remaining notes are on the crystal's structure and ground state.", "The gap in r²SCAN+rVV10 is typically 20 to 30% too narrow, by our tests."], "caution": "Some of these results are doubtful; see the notes after them.", "values": {"host_band_gap_eV": 2.48, "stable_charges": [1, -3], "transition_levels": [{"charges": "+1/-3", "above_valence_band_eV": 1.79, "below_conduction_band_eV": 0.69}]}, "structure": {"origin_choice": 2, "cell": {"a": 7.666, "c": 12.523}, "sites": [["Ga", "4c", 0.25, 0.75, 0.75], ["Ga", "4d", 0.25, 0.75, 0], ["Sb", "4e", 0.25, 0.25, 0.128], ["Se", "16k", 0.0746, 0.585, 0.126]], "relaxed_in": "r²SCAN+rVV10", "starting_structure": "a guess, made by putting other elements into another crystal's structure, and relaxing or resizing it with learned potentials"}, "ground_state": {"method": "r²SCAN+rVV10", "program": "our DFT code", "energy_above_hull_meV_per_atom": 0, "magnetic_order": "none"}, "notes_on_the_results": {"notes": ["VASP then ran HSE06 on six of the defect's structures and on the perfect cell, with the atoms held. Those are the states that were stable in r²SCAN or might become so, and the hybrid hasn't tested any other charge. The valence-band top is the perfect cell's highest level, moved by r²SCAN's step from its k-point to the true top, and the gap of 2.5 eV is HSE06's by our DFT code. These values leave out spin–orbit coupling, which narrows the ground state's gap by 0.07 eV.", "As the Fermi level rises through the gap, the defect's charge goes from +1 to −3. (+1/−3) lies 1.79 eV above the valence-band top and 0.69 eV below the conduction-band bottom. It takes more than one electron at once (negative U), and there the charge 0 lies 0.32 eV higher, −1 lies 0.35 eV higher and −2 lies 0.22 eV higher.", "Counting from the valence-band top, the study from r²SCAN+rVV10's energies, in the same gap, has (+1/−3) at 1.72 eV.", "At a charge of +1, it has 2 Ga at 2.71 Å, where Se had 2 Ga at 2.42 Å and 1 Sb at 2.90 Å (of which 1 Sb is now 3.32 Å away), and lies 0.3 Å off the site. At a charge of −3, it has 2 Sb at 3.12 to 3.51 Å, 4 Ga at 3.14 to 3.78 Å and 5 Se at 3.22 to 3.80 Å, where Se had 4 Ga at 2.41 to 3.91 Å, 1 Sb at 2.90 Å and 2 Se at 3.56 to 3.60 Å, and lies 1.5 Å off the site, and one Sb atom has moved 1.3 Å towards the defect's site.", "HSE06 often makes so wide a gap too narrow, by a few tenths of an eV or, in the widest, by over 2 eV, so levels may lie further from one edge or both than is given, and one just inside the true gap may be missed."], "on_the_method": {"known_error": "Twenty donors' levels were 0.13 eV from measured ones on average, but the eight deeper than 0.1 eV were 0.3 off and the worst 1.2."}}, "run_times": {"this_property": ["Our DFT code, r²SCAN single point (28 atoms, 18 k-points): 26 s on 4 vCPUs (Intel Xeon).", "Our DFT code, r²SCAN single point (28 atoms, 75 k-points): 8 s on 16 vCPUs (AMD EPYC).", "Our DFT code, r²SCAN single point with band energies (28 atoms, 18 k-points, bands at 24 k-points): 14 s on 16 vCPUs (AMD EPYC).", "Our DFT code, r²SCAN single point with band energies, 2 runs (28 atoms): 25 s (18 k-points, bands at 3 k-points) and 49 s (32 k-points, bands at 4 k-points) on 4 vCPUs (Intel Xeon).", "Our DFT code, HSE06 single point with band energies (28 atoms, 18 k-points, bands at 2 k-points): 3.5 min on 32 vCPUs (Intel Xeon).", "Our DFT code, r²SCAN DFPT Γ-point phonons, permittivity and Born charges with their ground state (28 atoms, 36 k-points, further k-points of its own for the field's response): 1.7 min on 16 vCPUs (AMD EPYC).", "pydefect, finite-size charge corrections, 38 runs: 2 to 5 s each on 4 vCPUs, summing to 1.8 min.", "Its runs, timed or not, include those on the perfect crystal, and the semilocal search for the defect's structures."]}}